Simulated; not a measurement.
{"formula": "Sm3Tl5", "space_group": "Cmcm", "property": "optical response and colour of a metal", "method": {"name": "r²SCAN", "program": "our DFT code", "known_error": "In our tests on 21 metals, its reflectance near 633 nm missed the measured one by 4 percentage points in the median, but by 19 to 28 in copper, TiN and AuAl₂, and in an earlier test by 38 in VN."}, "notes": ["The spectrum is that of independent particles, without local fields or spin–orbit coupling. The free electrons' damping isn't calculated, but taken as 0.1 eV. The transitions between bands are smeared by 0.1 eV, and their lifetimes, which would smooth peaks and dips, are left out.", "A reflectance is a flat surface's at normal incidence, and the colour is that of its mirror reflection in daylight. They and ε are means over polarisations. The film is free-standing and has that mean ε, and the sunlight is AM1.5G. The sphere is far smaller than the wavelength, and a value for a range is a mean over photon energy.", "The 4f electrons of Sm are held in the core, so every transition from or to them is missing.", "The lowest plasmon is taken as the first energy at which ε₁ rises through zero with an ε₂ under 2, or under 5 if that zero is sharp. The strongest peak of energy loss can lie far higher. Over 8 eV ε₁ often grazes zero, so the plasmon can be many eV wide, and another zero could have counted. Its energy hasn't been tested against measurement.", "The remaining notes are on the crystal's structure and ground state.", "Sm is calculated as trivalent, with its 4f electrons held in the core, so their moment and levels are left out. Its PAW file is pslibrary's, regenerated with an added f projector that was set by agreement with VASP.", "The ground state's values with spin–orbit coupling are our DFT code's without it, plus the changes that VASP finds in r²SCAN, since our DFT code can't add it with our PAW files that hold 4f electrons in the core."], "structure": {"cell": {"a": 10.158, "b": 8.235, "c": 10.56}, "sites": [["Sm", "4c", 0, 0.1233, 0.25], ["Sm", "8e", 0.2965, 0, 0], ["Tl", "4c", 0, 0.5076, 0.25], ["Tl", "8f", 0, 0.1938, 0.5413], ["Tl", "8g", 0.2179, 0.7931, 0.25]], "relaxed_in": "r²SCAN", "starting_structure": "a calculated one from the Materials Project"}, "values": {"unscreened_plasma_energy_of_free_electrons_eV": 2.92, "least_unscreened_plasma_energy_over_polarisations_eV": 2.73, "polarisation_of_plasmon_and_onset": "along a", "lowest_plasmon_eV": 11.17, "interband_onset_eV": null, "reflectance_percent": {"450 nm": 55, "550 nm": 56, "633 nm": 58, "650 nm": 59}, "permittivity_at_633_nm": {"ε1": -2.8, "ε2": 21}, "interband_ε2": {"0.5 eV": 66, "0.75 eV": 47, "1 eV": 42, "1.25 eV": 32, "1.5 eV": 28, "2 eV": 21, "3 eV": 15, "5 eV": 7.2}, "plasmonic_quality_−ε1/ε2_at_633_nm": 0.13, "colour_CIELAB": {"L*": 80, "a*": 1, "b*": 1, "C*": 1}, "sunlight_absorbed_by_an_opaque_piece_percent": 40, "daylight_through_a_10_nm_film_percent": 22, "width_of_hyperbolic_range_eV": 0.0, "absorption_of_a_small_sphere_in_water_um2_per_um3": {"400 to 700 nm": 15, "700 to 1350 nm": 4.6}, "mean_interband_ε2_from_800_to_2500_nm": 41}, "ground_state": {"method": "r²SCAN", "program": "our DFT code", "energy_above_hull_meV_per_atom": 0, "magnetic_order_without_4f_moments": "none"}, "notes_on_the_results": {"notes": ["The free electrons' plasma energy is 2.92 eV (3.0 along a, 2.7 along b and 3.0 along c). The plasmon is given for light polarised along a, where the crystal conducts best. With the transitions between bands, the lowest plasmon lies at 11.17 eV, where that polarisation's ε₁ rises through zero and ε₂, with the free electrons' part, is 0.53.", "For light polarised along a, the ε₂ of the transitions between bands is already over 1 at 0.3 eV, the lowest energy that is looked at, so no onset is given. A clear window, in which it stays under 1 just above the plasmon, is looked for only where the plasmon lies under 5 eV.", "At 633 nm, by axis, ε is −2.5 + 22i along a, −6.7 + 18i along b and 0.79 + 24i along c. Depending on the polarisation, it reflects 57% along a, 60% along b and 56% along c, a contrast of 4 points.", "The absorption of a small sphere of it in water has no strong, clear peak between 0.5 and 5 eV, but rises to 72 μm² per μm³ by 5 eV. The sphere's plasmon needs ε₁ near −3.5 and a small ε₂.", "From 0.68 eV to 1.74 eV, ε₁ is negative for one polarisation and positive for another, and that is the widest of several such stretches. But to count as hyperbolic it has to be larger in size than ε₂ in both, and no such range is 0.05 eV wide. Within that stretch it comes nearest at 0.80 eV, where ε is −11 + 49i along a, −6.3 + 55i along b and 8.1 + 36i along c."]}, "run_times": {"this_property": ["Our DFT code, r²SCAN single point with independent-particle optics (16 atoms, 144 k-points, 151 empty bands): 30 min on 16 vCPUs (AMD EPYC)."]}}